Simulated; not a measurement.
{"formula": "Na3Fe5O9", "space_group": "C2/c", "property": "relaxed structure and formation energy", "method": {"name": "r²SCAN+U (U = 2.5 eV on Fe)", "program": "dft", "known_error": "On oxides and halides with a U in our tests, it missed measured formation enthalpies by 0.03 eV per atom and volumes by 1% on average. Its competing phases and elements may have used any of our builds. Put on one zero, their energies agreed within 0.13 meV per atom in nine of ten, but about one magnetic run in fifty ended in another state."}, "notes": ["A learned potential took the relaxation's first steps, and DFT finished it. No distortion of lower symmetry was looked for, except any that an order of spins or orbitals brings, so the crystal may be unstable against one.", "The hull is built from a list of measured and predicted phases of these elements, in the same method. Most of those were relaxed by a learned potential and then loosely by DFT, which in a few left the potential's cell as it was.", "The energies of the metals with a U, and of O₂, F₂ and Cl₂, each have a shift that is fitted to measured formation enthalpies.", "A label such as Na1 counts that element's sites, in the structure's order.", "The formation energy is relative to bcc Na, Fe's fitted energy and O₂'s fitted energy.", "Our list of phases has no other structure of this formula, so none was compared.", "A non-collinear magnetic order, of which none was calculated, may be lower.", "In our tests on oxides, the gap in r²SCAN with a U missed measured ones by 0.5 eV on average, and was about as often too wide as too narrow.", "r²SCAN+U can choose the wrong magnetic order, or give one to a crystal that really has none."], "values": {"formation_energy_eV_per_atom": -1.76, "energy_above_hull_meV_per_atom": 10, "band_gap_eV": 2.63, "gap_is_direct": true, "least_direct_gap_eV": 2.63, "density_g_per_cm3": 3.81, "volume_Å3_per_atom": 12.63, "magnetic_order": "antiferromagnetic", "kind_of_order_is_decided_in_this_method": true, "net_moment_μB_per_formula_unit": 0.0, "dimensions_of_bonding": 3, "is_polar": false, "nearest_neighbours_Å": {"Fe–O": 1.85, "Na–O": 2.26}, "neighbours": {"Na1": "5 O (1 at 2.26, 2 at 2.33 and 2 at 2.66 Å) [distorted NaO₅ trigonal bipyramid]", "Na2": "7 O at 2.31 to 3.04 Å and 1 Fe at 3.04 Å [1 more O at 3.55 Å]", "Fe1": "6 O (2 at 2.03 and 4 at 2.04 Å) [FeO₆ octahedron, angles 81 to 96°]", "Fe2 and Fe3": "4 O at 1.85 to 1.91 Å [FeO₄ tetrahedron, angles 102 to 121°]", "O1": "2 Fe at 1.87 Å (114° apart) and 3 Na (1 at 2.26 and 2 at 2.66 Å)", "O2": "3 Fe (1 at 1.89, 1 at 2.03 and 1 at 2.04 Å) and 2 Na at 2.66 and 2.79 Å", "O3": "3 Fe (1 at 1.90, 1 at 1.91 and 1 at 2.04 Å) and 1 Na at 2.43 Å", "O4": "2 Fe at 1.85 and 1.86 Å (125° apart) and 2 Na at 2.33 Å", "O5": "2 Fe at 1.85 and 1.87 Å (125° apart) and 3 Na (1 at 2.31, 1 at 2.39 and 1 at 3.04 Å)"}, "shortest_distances_of_other_pairs_Å": {"Fe–Fe": 3.09, "Na–Na": 3.26}, "lowest_mixture_of_other_formulas": [{"formula": "NaFeO2", "space_group": "R-3m", "share_of_atoms": 0.588, "formation_energy_eV_per_atom": -1.797, "structure_is_from": "the Materials Project"}, {"formula": "NaFe5O8", "space_group": "P4_332", "share_of_atoms": 0.412, "formation_energy_eV_per_atom": -1.731, "structure_is_from": "the Materials Project"}], "energy_above_that_mixture_meV_per_atom": 10}, "measured": ["Measured at an unlisted temperature: a = 13.390 Å, b = 12.075 Å, c = 5.294 Å and β = 90.83° (Romers et al., Acta Crystallographica 22, 766, 1967; COD 2310391). The relaxed volume is 0.4% larger. In the measured cell, the relaxed fractional coordinates put every atom within 0.05 Å of its measured place.", "Measured: volume 12.59 Å³/atom (diffraction)."], "structure": {"cell": {"a": 13.425, "b": 12.045, "c": 5.313, "beta": 89.34}, "sites": [["Na", "4e", 0, 0.0941, 0.25], ["Na", "8f", 0.2371, 0.4216, 0.7331], ["Fe", "4e", 0, 0.5654, 0.25], ["Fe", "8f", 0.1162, 0.1784, 0.7175], ["Fe", "8f", 0.1401, 0.3391, 0.2176], ["O", "4e", 0, 0.9061, 0.25], ["O", "8f", 0.0828, 0.4483, 0.4292], ["O", "8f", 0.094, 0.3163, 0.8848], ["O", "8f", 0.1354, 0.2016, 0.3737], ["O", "8f", 0.2298, 0.1078, 0.8307]], "relaxed_in": "r²SCAN+U (U = 2.5 eV on Fe)", "before_relaxation": {"source": "a measured one from the Crystallography Open Database", "space_group": "C2/c", "cell": {"a": 13.39, "b": 12.075, "c": 5.294, "beta": 90.83}, "sites": [["Na", "4e", 0, 0.0954, 0.25], ["Na", "8f", 0.2384, 0.4233, 0.7276], ["Fe", "4e", 0, 0.5637, 0.25], ["Fe", "8f", 0.1153, 0.1804, 0.7177], ["Fe", "8f", 0.1409, 0.3393, 0.2181], ["O", "4e", 0, 0.9048, 0.25], ["O", "8f", 0.082, 0.447, 0.425], ["O", "8f", 0.0943, 0.3178, 0.882], ["O", "8f", 0.1326, 0.2019, 0.377], ["O", "8f", 0.2295, 0.1091, 0.823]]}}, "notes_on_the_results": {"notes": ["Through its 5 O, Na1 shares edges with 2 Na and 2 Fe, and corners with 4 Na (Na–O–Na 99 to 180°) and 6 Fe. Through its 7 O, Na2 shares faces with 2 Na and 1 Fe, edges with 4 Fe, and corners with 3 Na and 6 Fe. Through its 6 O, Fe1 shares faces with 2 Na, edges with 2 Fe, and corners with 4 Na and 8 Fe (Fe–O–Fe 115 to 131°). Through its 4 O, Fe2 shares edges with 2 Na, and corners with 5 Na and 5 Fe (Fe–O–Fe 114 to 125°). Through its 4 O, Fe3 shares edges with 3 Na, and corners with 2 Na and 6 Fe (Fe–O–Fe 115 to 131°).", "The relaxed crystal is itself among the listed phases, one from the Materials Project, and the Materials Project or the COD lists a sample in its space group.", "In its magnetic order, a distortion shifts atoms by up to 0.04 Å, which is averaged out in the structure that is given. Before that averaging, Fe1 has 6 O at 1.98 to 2.08 Å.", "Occupations of the d shells' natural orbitals, out of 1 for each spin, with U = 2.5 eV on Fe: Fe1, majority 1.00 × 3, 0.99 × 2 and minority 0.27, 0.25, 0.09, 0.08 × 2; Fe2, majority 0.99 × 5 and minority 0.23, 0.22, 0.21, 0.14, 0.13; Fe3, majority 0.99 × 5 and minority 0.23, 0.22, 0.20, 0.14, 0.12.", "The band gap is direct, at the zone-boundary point k = (1, 0, 0.5). Here k is in the reciprocal axes of the conventional cell."]}, "run_times": {"relaxation_and_ground_state": ["The learned potential PET-OMat, first guess at the structure, which DFT may not use (34 atoms): 12 s on 4 vCPUs (AMD EPYC).", "r²SCAN+U single point, 2 runs (34 atoms, spin-polarised): 25 s (24 k-points) and 56 s (80 k-points) on 4 vCPUs (AMD EPYC 9R45).", "r²SCAN+U single point (34 atoms, 24 k-points, spin-polarised): 27 s on 16 vCPUs (AMD EPYC).", "r²SCAN+U relaxation (34 atoms, 24 k-points, spin-polarised, 5 steps): 53 s on 4 vCPUs (Intel Xeon 6975P-C).", "r²SCAN+U single point (34 atoms, 24 k-points, light settings): 22 s on 4 vCPUs (AMD EPYC).", "r²SCAN+U single point, 91 runs (spin-polarised): from 11 s (34 atoms, 24 k-points, light settings) to 69 s (34 atoms, 90 k-points) on 16 vCPUs (AMD EPYC), summing to 30 min.", "r²SCAN+U relaxation, 6 runs (spin-polarised): from 20 s (34 atoms, 24 k-points, 5 steps) to 65 s (34 atoms, 90 k-points, 2 steps) on 16 vCPUs (AMD EPYC), summing to 4.0 min.", "r²SCAN+U single point with band energies, 2 runs (34 atoms, 90 k-points, spin-polarised): 82 s (bands at 24 k-points) and 2.3 min (bands at 109 k-points) on 16 vCPUs (AMD EPYC).", "Together these used 10 vCPU-hours."]}}